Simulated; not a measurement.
{"formula": "MnAsO4·H2O", "space_group": "C2/c", "property": "magnetic ordering temperature, exchange couplings and magnons", "method": {"name": "r²SCAN+U (U = 1.7 eV on Mn) fit to collinear orders' energies, with a classical Monte Carlo", "program": "The DFT code and UppASD 6.0.2", "known_error": "On oxides and fluorides with a U it was mostly too low, and came within a quarter of the measured ordering temperature for 7 of 9 in our first test but only 1 of 11 in a second, where it gave 0.1 to 2 times the measured one, and it was far too high for a ferromagnetic iodide."}, "notes": ["These values belong to the calculated collinear order, which may well not be the real one, and another order would have others.", "The couplings are from the energies of collinear orders, with the relaxed crystal held. 16 runs were made, in cells of up to 36 atoms. The k-meshes have 24 to 48 points.", "The model leaves out anisotropy, which can hold a collinear order against a small gain.", "The Curie–Weiss temperature is much rougher than an ordering temperature, and can have the wrong sign where couplings compete.", "A coupling's neighbours are the number of such pairs that an atom of its first site has, on average.", "With the same couplings, quantum spins S would have mean-field and Curie–Weiss temperatures (S + 1)/S times as large as these classical ones.", "With a U the couplings and magnons may still be too strong. Classical spins order too low, which can hide that in the temperature.", "The remaining notes are on the crystal's structure and ground state.", "In our tests on oxides, the gap in r²SCAN with a U missed measured ones by 0.5 eV on average, and was about as often too wide as too narrow.", "r²SCAN+U can choose the wrong magnetic order, or give one to a crystal that really has none."], "caution": "Some of these results are doubtful; see the notes after them.", "structure": {"cell": {"a": 6.995, "b": 7.906, "c": 7.485, "beta": 111.78}, "sites": [["Mn", "4c", 0.25, 0.25, 0], ["H", "8f", 0.0827, 0.0324, 0.7004], ["As", "4e", 0, 0.4303, 0.25], ["O", "4e", 0, 0.8932, 0.25], ["O", "8f", 0.0278, 0.3089, 0.077], ["O", "8f", 0.2154, 0.4505, 0.8462]], "relaxed_in": "r²SCAN+U (U = 1.7 eV on Mn)", "starting_structure": "a calculated one from the Materials Project"}, "values": {"neel_temperature_K": null, "mean_field_temperature_K": null, "curie_weiss_temperature_K": -11, "model_keeps_the_order": false, "magnon_bandwidth_meV": null, "mean_spins_with_what_they_induce_μB": {"Mn": 4.0}, "chief_couplings": [{"pair": "Mn–Mn", "distance_Å": 4.06, "neighbours": 2, "spins": "opposed", "J_meV": -3.57}, {"pair": "Mn–Mn", "distance_Å": 5.28, "neighbours": 2, "spins": "opposed", "J_meV": 0.17}, {"pair": "Mn–Mn", "distance_Å": 5.44, "neighbours": 4, "spins": "parallel", "J_meV": 0.69}, {"pair": "Mn–Mn", "distance_Å": 6.0, "neighbours": 2, "spins": "opposed", "J_meV": 0.56}]}, "ground_state": {"method": "r²SCAN+U", "program": "dft", "energy_above_hull_meV_per_atom": 0, "magnetic_order": "antiferromagnetic"}, "notes_on_the_results": {"notes": ["They are fitted to E = −Σ J e·e over pairs of unit vectors, so a positive J favours parallel spins. There are 7 couplings, out to 7.5 Å, which take in those of longer bonds. Of the couplings, 3 are too small to tell from none, and taken as none. The fit misses the energies by 0.03 meV per spin, where those energies span 8.8 meV per spin.", "All of one atom's couplings add up to: Mn +8.41 meV. In such a sum each counts as positive where it favours this order. In the model, parallel spins lie 5.7 meV per spin above this order, with the structure held.", "Cooled in UppASD, the model ends in a spiral or canted state, 0.30 meV per spin below this order. That gain is 6.6% of the cooled state's energy. In that state the Mn–Mn pairs at 5.44 Å that are parallel in this order have a mean cosine of +0.59, and the Mn–Mn pairs at 6.00 Å that are opposed in this order have a mean cosine of +0.49.", "In a classical Monte Carlo (UppASD) the cooled state orders at 16 K, against 35 K in mean field. Since that state isn't the collinear order that was calculated, neither of its temperatures is given as a value."]}, "run_times": {"this_property": ["r²SCAN+U single point, 15 runs (spin-polarised): from 9 s (18 atoms, 48 k-points) to 23 s (36 atoms, 30 k-points) on 16 vCPUs (AMD EPYC), summing to 3.6 min.", "r²SCAN+U single point (18 atoms, 48 k-points, spin-polarised): 14 s on 4 vCPUs (AMD EPYC).", "UppASD, classical Heisenberg Monte Carlo temperature scan with the model's ground state (4 spins and 20 couplings per cell, supercells of some thousands of spins): 24 s on 16 vCPUs (Intel Xeon).", "Together these used 66 vCPU-minutes."]}}